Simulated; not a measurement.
{"formula": "GdAg2InO4", "space_group": "P-3m1", "property": "magnetocrystalline anisotropy and orbital moments", "method": {"name": "r²SCAN with spin–orbit coupling, in the projected form, by second variation, and then self-consistently", "program": "dft", "known_error": "On insulators of Gd and Eu in our tests, the results that passed our checks missed the measured anisotropy by up to 0.4 meV for each such atom. r²SCAN has no unique form for spins that can tilt. On 60 random magnets with small cells, in the DFT code but with older PAW data and coarser k-meshes, the spin–orbit part in its multicollinear form, which we trust less, differed from the projected form's by a median of 21%, and had the other sign for 6."}, "notes": ["These values belong to the calculated collinear order, which may well not be the real one, and another order would have others.", "A half-filled f shell has next to no orbital moment, so its own anisotropy is small. In our tests on gadolinium and on compounds of it and of europium, the results that passed our checks missed the measured anisotropy by up to 0.4 meV for each such atom in insulators, in r²SCAN, and by up to 1.8 in metals, in PBEsol.", "The anisotropy is for 0 K, and includes the dipolar energy. We haven't tested the orbital moments against measurements.", "The remaining notes are on the crystal's structure and ground state.", "The gap of an oxide of Zn, Cd, In or tetravalent Sn in r²SCAN is often half the real one.", "r²SCAN can choose the wrong magnetic order, or give one to a crystal that really has none."], "values": {"anisotropy_constant_MJ_per_m3": 0.19, "anisotropy_energy_meV_per_magnetic_atom": 0.15, "easy_axis": "[−0.06 −0.13 1]", "hard_axis": "[0.50 1 0.01]", "direction_is_clear_of_the_known_error": false, "orbital_moments_μB": {"spins along [−0.06 −0.13 1]": {"Gd": 0.018}, "spins along a": {"Gd": 0.016}}}, "structure": {"cell": {"a": 3.438, "c": 12.526}, "sites": [["Ag", "2d", "1/3", "2/3", 0.2541], ["Gd", "1a", 0, 0, 0], ["In", "1b", 0, 0, 0.5], ["O", "2d", "1/3", "2/3", 0.0896], ["O", "2d", "1/3", "2/3", 0.42]], "relaxed_in": "r²SCAN", "starting_structure": "a calculated one from the Open Quantum Materials Database"}, "ground_state": {"method": "r²SCAN", "program": "dft", "energy_above_hull_meV_per_atom": 37, "magnetic_order": "antiferromagnetic"}, "notes_on_the_results": {"notes": ["In the calculated order, spins are opposed in 2/3 of the Gd–Gd pairs at 3.44 Å. The real crystal's pattern can be another.", "Spin–orbit coupling is added to the collinear state by second variation, and then self-consistently. In r²SCAN the spin moments within atomic spheres are Gd ±6.83 μB. Without spin–orbit coupling, and on a rough k-mesh, the gap is about 1.1 eV. With the coupling, the narrowest in the self-consistent runs is 1.09 eV.", "The easiest direction comes out as [−0.06 −0.13 1]. Spins along a cost 0.150 meV per magnetic atom more, and along [0.50 1 0.01], the hardest, 0.497. The barrier between the first two is K = 0.188 MJ/m³. K is less than semilocal functionals can miss by for half-filled f shells, so which direction is easier isn't settled. The order has less symmetry than the crystal, and this is for the domain whose spins are reversed by the shortest step along [110] and kept by that along a.", "In meV per magnetic atom, the energy along a less that along [−0.06 −0.13 1] is made of +0.233 from spin–orbit coupling in second variation, −0.007 from making it self-consistent and −0.076 from the dipolar fields between the atoms (without a sample's shape). Half the change in each element's spin–orbit energy is Ag +0.057, Gd +0.144, In +0.000, O +0.016. That splits what two elements cause together equally between them, and would add up to the first part if second order were exact.", "Orbital moments are means over a site's atoms, projected on orthogonalised (Löwdin) atomic orbitals, in second variation, and positive where parallel to the atom's spin.", "The dipolar part is summed over the spin density of the run without spin–orbit coupling. It leaves out each atom's field on itself, taking an atom to be all the points that lie nearest to it. With touching spheres as the atoms, it would be −0.073 meV per magnetic atom, in place of −0.076.", "In its projected form, r²SCAN sees the spin density only along the direction that is being tested, so a tilt of the spins away from that direction has no exchange field.", "The finest k-mesh has 392 points, with a smearing of 0.05 eV. The directions are compared by their free energies at that smearing. The PAW data and the cutoff, of 594 eV, are the defaults of the DFT code."]}, "run_times": {"this_property": ["r²SCAN single point (16 atoms, 49 k-points, spin-polarised): 14 s on 16 vCPUs (Intel Xeon).", "NumPy and SciPy, dipolar sum over the spin density: 6 s on 16 vCPUs (Intel Xeon).", "r²SCAN single point with force-theorem magnetic anisotropy, continued from the converged state, 2 runs (16 atoms, 49 k-points, spin-polarised): 28 s and 97 s (392-point k-mesh for the non-self-consistent bands) on 16 vCPUs (Intel Xeon).", "r²SCAN+SOC single point, 4 runs (16 atoms, 392 k-points, non-collinear): 2.5 to 4.0 min each on 16 vCPUs (Intel Xeon), summing to 13 min.", "Together these used 4.0 vCPU-hours."]}}